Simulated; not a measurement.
{"formula": "LaCuZnP2", "space_group": "P3m1", "property": "band gap", "method": {"name": "HSE06, without phonons or spin–orbit coupling, but for the values that name the coupling", "program": "dft", "known_error": "In our tests on 80 compounds of Cu or Ag, HSE06 missed the measured gap by 0.35 eV on average, and was usually too narrow."}, "values": {"band_gap_eV": 0.49, "gap_type": "indirect", "valence_top_at": "Γ", "conduction_bottom_at": "L", "least_direct_gap_eV": 1.34, "least_direct_gap_at": "Γ", "band_gap_with_spin_orbit_eV": 0.48}, "structure": {"cell": {"a": 4.055, "c": 6.789}, "sites": [["La", "1a", 0, 0, 0], ["Cu", "1b", "1/3", "2/3", 0.349], ["Zn", "1c", "2/3", "1/3", 0.6084], ["P", "1b", "1/3", "2/3", 0.7153], ["P", "1c", "2/3", "1/3", 0.2556]], "relaxed_in": "r²SCAN", "starting_structure": "a calculated one from the Alexandria database"}, "ground_state": {"method": "r²SCAN", "program": "dft", "energy_above_hull_meV_per_atom": 0, "band_gap_eV": 0.26, "magnetic_order": "none"}, "notes_on_the_results": {"notes": ["The gap with spin–orbit coupling is HSE06's, less the 0.01 eV that the coupling takes from the gap in r²SCAN on this structure."]}, "run_times": {"this_property": ["HSE06 single point with band energies (5 atoms, 196 k-points, bands at 3 k-points): 21 s on 16 vCPUs (AMD EPYC).", "r²SCAN+SOC single point with band energies (5 atoms, 196 k-points, with a search for the band edges over many further k-points): 8 s on 16 vCPUs (AMD EPYC).", "Together these used 7.7 vCPU-minutes.", "Of these, the runs added for a study of the band edges with spin–orbit coupling (methods run: r²SCAN+SOC) used 2.1 vCPU-minutes.", "A calculation may also rest on runs that weren't added for it."]}}